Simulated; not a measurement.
{"formula": "SbSeI", "space_group": "Pnma", "property": "Seebeck coefficient against doping and temperature", "of": {"carriers": "electrons"}, "method": {"name": "Boltzmann equation at a constant relaxation time, on r²SCAN's bands with spin–orbit coupling and without rVV10", "program": "The DFT code and BoltzTraP2 26.3.1", "known_error": "In our only tests with gaps over 1 eV in r²SCAN, on three oxides and TiCoSb, whose gaps reach 2.2 eV, it fell short of all 14 measured coefficients, typically by a third. Our checks add no k-points between the lines that a note describes, so a value can occasionally be off by several times what they show, above all where many bands cross near an edge, as in a supercell."}, "notes": ["Each mass is that of one parabolic band with as many electrons and the same conductivity or Seebeck coefficient.", "The values without an axis are for grains of all orientations side by side.", "While one sign of carrier conducts, the coefficient depends on how the relaxation time changes with energy, and not on its length. The second set of values has scattering in proportion to the density of states, which in doped crystals missed measurements by more, nearly always falling short, and sometimes had the wrong sign.", "The highest power factor is sought among the dopings of 10¹⁷ to 10²¹ per cm³ that give the coefficient the carriers' own sign, and leave the Fermi level within 0.5 eV of the gap.", "Doping only moves the Fermi level in the static crystal's bands, which is crude at 10²¹ per cm³. Phonon drag and polarons are left out, and whether the crystal can be so doped or so heated isn't calculated.", "The remaining notes are on the crystal's structure and ground state.", "The gap in r²SCAN+rVV10 is typically 20 to 30% too narrow, by our tests.", "With spin–orbit coupling a gap in r²SCAN+rVV10 is usually too narrow, so it needn't be nearer the real one than the gap without."], "values": {"net_doping_per_cm3": [1e+18, 1e+19, 1e+20, 1e+21], "seebeck_coefficient_microvolt_per_K": {"300 K": [-507, -311, -132, -19], "600 K": [-590, -392, -200, -46], "900 K": [-635, -438, -242, -72]}, "seebeck_coefficient_with_scattering_by_density_of_states_microvolt_per_K": {"300 K": [-459, -263, -85, 16], "600 K": [-544, -346, -158, -4], "900 K": [-591, -394, -200, -27]}, "seebeck_coefficient_by_axis_microvolt_per_K": {"a": {"300 K": [null, null, null, -41], "600 K": [null, null, -198, -85], "900 K": [-646, -450, -258, -117]}, "b": {"300 K": [-512, -316, -138, -15], "600 K": [-595, -397, -204, -39], "900 K": [-636, -439, -243, -65]}, "c": {"300 K": [-499, -303, -123, -23], "600 K": [-580, -382, -190, -50], "900 K": [-626, -430, -235, -74]}}, "conductivity_over_relaxation_time_1e18_per_ohm_m_s": {"300 K": [0.07, 0.69, 6.1, 31], "600 K": [0.054, 0.54, 5.0, 29], "900 K": [0.044, 0.44, 4.1, 27]}, "conductivity_over_relaxation_time_by_axis_1e18_per_ohm_m_s": {"a": {"300 K": [null, null, null, 7.8], "600 K": [null, null, 1.3, 8.4], "900 K": [0.012, 0.11, 1.1, 8.5]}, "b": {"300 K": [0.13, 1.3, 12, 64], "600 K": [0.11, 1.1, 9.9, 59], "900 K": [0.087, 0.87, 8.3, 53]}, "c": {"300 K": [0.06, 0.59, 5.0, 21], "600 K": [0.043, 0.43, 3.8, 20], "900 K": [0.033, 0.33, 3.1, 19]}}, "undoped_seebeck_coefficient_microvolt_per_K": {"900 K": -492}, "undoped_seebeck_coefficient_with_scattering_by_density_of_states_microvolt_per_K": {"900 K": -796}, "undoped_seebeck_coefficient_by_axis_microvolt_per_K": {"a": {"900 K": null}, "b": {"900 K": -570}, "c": {"900 K": -423}}, "undoped_conductivity_over_relaxation_time_1e18_per_ohm_m_s": {"900 K": 0.0021}, "undoped_conductivity_over_relaxation_time_by_axis_1e18_per_ohm_m_s": {"a": {"900 K": 0.00067}, "b": {"900 K": 0.0039}, "c": {"900 K": 0.0016}}, "undoped_carriers_of_each_sign_per_cm3": {"900 K": 3.7e+16}, "fermi_level_above_the_conduction_band_bottom_eV": {"300 K": [-0.09, -0.03, 0.05, 0.26], "600 K": [-0.24, -0.12, 0.01, 0.25], "900 K": [-0.41, -0.24, -0.05, 0.23]}, "conductivity_mass_in_electron_masses": {"300 K": [0.4, 0.41, 0.46, 0.91], "600 K": [0.52, 0.52, 0.56, 0.96], "900 K": [0.64, 0.64, 0.68, 1.1]}, "seebeck_mass_in_electron_masses": {"300 K": [1.1, 1.1, 1.1, 0.62], "600 K": [1.1, 1.1, 1.0, 0.77], "900 K": [1.0, 1.0, 0.99, 0.83]}, "highest_power_factor_over_relaxation_time_1e10_W_per_m_K2_s": {"300 K": 11, "600 K": 21, "900 K": 27}, "doping_at_that_power_factor_per_cm3": {"300 K": 7e+19, "600 K": 1e+20, "900 K": 2e+20}, "seebeck_coefficient_at_that_power_factor_microvolt_per_K": {"300 K": -153, "600 K": -173, "900 K": -180}, "gap_of_these_bands_eV": 1.49}, "structure": {"cell": {"a": 8.833, "b": 4.14, "c": 10.506}, "sites": [["Sb", "4c", 0.1151, 0.25, 0.1293], ["Se", "4c", 0.3355, 0.25, 0.4539], ["I", "4c", 0.0158, 0.25, 0.6744]], "relaxed_in": "r²SCAN+rVV10", "starting_structure": "a measured one from the Crystallography Open Database"}, "ground_state": {"method": "r²SCAN+rVV10", "program": "dft", "energy_above_hull_meV_per_atom": 0, "magnetic_order": "none"}, "notes_on_the_results": {"notes": ["The bands have a gap of 1.49 eV, against a gap of 1.65 eV without spin–orbit coupling.", "Within 0.3 eV of their bottom, the conduction bands have minima at a point near k = (0.33, 0, 0.42) (4 valleys), at the zone-boundary point k = (0.5, 0, 0.5) (one valley, 0.01 eV higher) and at a point near k = (0.38, 0.2, 0) (4 valleys, 0.27 eV higher). Here k is in the reciprocal axes of the conventional cell. Valleys with a barrier of under 15 meV between them count as one. Where two bands cross, the interpolation can make the crossing look like a valley.", "The sums count the calculated bands' states within 1.2 eV of the band edges, with BoltzTraP2's limit on the Fermi function's argument (fd._FD_XMAX) set to 60. For the second set, our script finds the mean squared velocity at each energy in bins of 0.005 meV, on up to eight randomly shifted k-meshes.", "BoltzTraP2 interpolated the bands from 940 k-points that symmetry leaves distinct, and misses further points near the edges by about 1 meV. The crystal's lattice planes lie up to 10.5 Å apart, so each k-point near a band edge was put on a line of 12 across the zone, at right angles to those planes. As a check, the sums were repeated with lines of half as many, and with a Fourier series that is smoother from one line to the next, each time with other random shifts. That changes the given tables of Seebeck coefficients and conductivities by 5% or less, with a coefficient's size taken as at least 86 μV/K and at most 500. Any that it changes by over 5%, or doesn't give, is null, as is an axis's coefficient wherever its conductivity is. So is any mass or power factor that rests on one, or itself changes by over 10%, or whose best doping isn't settled.", "The undoped values hang on the gap, and the coefficient above all on the assumption that electrons and holes have the same relaxation time. At 900 K they hold only for a perfect crystal, since a real one's defects can outnumber so few carriers. At 300 and 600 K so few carriers cross the gap that they aren't given."]}, "run_times": {"this_property": ["r²SCAN single point, 2 runs (12 atoms): 7 s (36 k-points) and 10 s (108 k-points) on 4 vCPUs (AMD EPYC).", "r²SCAN single point with band energies, 2 runs (12 atoms, 36 k-points): 11 s (bands at 68 k-points) and 27 s (bands at 49 k-points) on 16 vCPUs.", "r²SCAN single point with band energies, 2 runs (12 atoms, 36 k-points): 9 s (bands at 17 k-points) and 10 s (bands at 31 k-points) on 4 vCPUs (AMD EPYC).", "r²SCAN+SOC single point with band energies, 5 runs (12 atoms, 36 k-points): from 42 s (bands at 28 k-points) to 2.9 min (bands at 138 k-points) on 16 vCPUs (Intel Xeon), summing to 8.3 min.", "r²SCAN+SOC single point with band energies, 3 runs (12 atoms, 36 k-points): from 1.9 min (bands at 186 k-points) to 2.3 min (bands at 185 k-points) on 16 vCPUs (Intel Xeon), summing to 6.1 min.", "BoltzTraP2, band interpolation and Boltzmann transport, 3 runs (12 atoms, 16 bands): from 17 s to 37 s (both of those: 940 irreducible k-points) on 4 vCPUs, summing to 78 s.", "BoltzTraP2, band interpolation and search for valleys (12 atoms, 16 bands, 390 irreducible k-points): 6 s on 4 vCPUs (Intel Xeon).", "Together these used 4.2 vCPU-hours."]}}